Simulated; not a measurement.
{"formula": "BaVF5", "space_group": "C2/c", "property": "band gap", "method": {"name": "HSE06, without phonons or spin–orbit coupling", "program": "dft", "known_error": "In our tests on 44 magnetic insulators of 3d metals, HSE06 missed the measured gap, mostly an edge of absorption, by 0.7 eV on average, and was usually too wide."}, "notes": ["Excitations within a partly filled d shell can absorb light far below this gap.", "Coordinates of k are in the reciprocal axes of the conventional cell.", "The remaining notes are on the crystal's structure and ground state.", "r²SCAN+U can choose the wrong magnetic order, or give one to a crystal that really has none."], "caution": "The crystal's structure or ground state is in some doubt; see the notes after the results.", "structure": {"cell": {"a": 9.72, "b": 7.038, "c": 8.095, "beta": 114.36}, "sites": [["Ba", "4e", 0, 0.449, 0.25], ["V", "4a", 0, 0, 0], ["F", "4e", 0, 0.06, 0.25], ["F", "8f", 0.0132, 0.2714, 0.9709], ["F", "8f", 0.2124, 0.0193, 0.6071]], "relaxed_in": "r²SCAN+U (U = 1 eV on V)", "starting_structure": "a calculated one from the Alexandria database"}, "values": {"band_gap_eV": 3.68, "gap_type": "direct", "valence_top_at": "zone-boundary point k = (0.5, 0.5, 0)", "conduction_bottom_at": "zone-boundary point k = (0.5, 0.5, 0)", "least_direct_gap_eV": 3.68, "sizes_of_the_largest_moments_within_atomic_spheres_μB": {"V": 1.51}}, "ground_state": {"method": "r²SCAN+U", "program": "dft", "energy_above_hull_meV_per_atom": 62, "band_gap_eV": 1.91, "magnetic_order": "antiferromagnetic"}, "notes_on_the_results": {"notes": ["The remaining notes are on the crystal's structure and ground state.", "The crystal lies 62 meV per atom above another structure of this formula, one built by analogy with a form of BaMnF₅, in space group P2_12_12_1."]}, "run_times": {"this_property": ["HSE06 single point with band energies (14 atoms, 45 k-points, bands at 5 k-points, spin-polarised): 90 s on 16 vCPUs (AMD EPYC)."]}}